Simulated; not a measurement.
{"title": "A matched pair for the selective deposition of HfO₂: HfCl₄, with nPrCOOH as the inhibitor, on Ru(0001) and on HfO₂", "precursor": "HfCl₄ [hafnium tetrachloride]", "inhibitor": "nPrCOOH [butanoic acid]", "co-reactant": "H₂O [water]", "series": ["Selective deposition: HfCl₄ [hafnium tetrachloride], after each inhibitor, on two surfaces. The first is bare Ru(0001), and the second is amorphous HfO₂ with 6.7 OH per nm²"], "method": "Plane-wave PAW DFT, on periodic slabs. Learned potentials quenched any glass and proposed the poses and paths, and r²SCAN+rVV10 refined the lowest, so it gives the structures, bond lengths and charges. The other functionals' energies are single points on those structures, with hybrids only where the slab has a gap. A lower pose or path may exist, and only a few sorts of first reaction were searched. On a layer those were up to three sorts at what is left of the surface, and one attack on the inhibitor.", "known_errors": "Such calculations failed our test of whether they predict a measured selectivity. A kinetic rule, which we fixed beforehand, turned their energies into a call of growth on one surface, on the other, or with no selectivity. It was right for 22 of 50 published cases (44%), where always saying “no selectivity” is right for 25. Of the 25 selective cases it got 6 and had 3 backwards, and it called 9 of the other 25 selective. Where all the functionals agreed it was right for 19 of 38. On 24 further cases it got 11, as does that same guess. This tests the slabs, the energies and that rule together, and says nothing of any one energy's accuracy. The simpler comparisons of rates that are given here weren't tested themselves, and neither they nor the methods' agreement should be read as a forecast of whether or where a film grows. Each surface is one small, ideal patch, which is taken to stay as it is. A rate is that of the most reactive site that was found, however scarce, so a face with few such sites can seem as reactive as one with many. Steps, grain boundaries, dirt, later reactions, the precursor's decomposition in the gas and the growth of nuclei are left out, so a ratio of first steps' rates isn't a film's selectivity. This method's transition states missed our check against measurements: r²SCAN+rVV10 put 18 of 19, mostly of small molecules on silicon and metals, lower against the gas than experiments do, and was off by 0.38 eV on average (76% of their mean size, or 3.7 decades in a rate at 250 °C), and rev-vdW-DF2 by 0.30 eV (59%). A second check judged r²SCAN+rVV10's mean errors by pass marks that we fixed beforehand. Its measurements are mostly of small molecules, and its desorptions mostly of weakly bound ones, near 200 K. The 55 free-energy barriers to desorption from metals were 22% off, mostly too high, which passes, but is no better than guessing one value for all (rev-vdW-DF2 was 30% off, mostly too low, and misses). Without Au and Ag r²SCAN+rVV10's error is 32%, which would miss. The 31 on bare oxides and graphite were 18% off, which passes (rev-vdW-DF2 was 29% off, and misses). The 20 prefactors of desorption were 1.5 decades off, mostly too high, which only just passes, but is no better than guessing one value for all. The 16 free-energy barriers to a first reaction on metals were 26% off, mostly too low, which misses (rev-vdW-DF2 was 26% off, mostly too low, and misses). The 14 free-energy barriers to a layer's decomposition on metals were 51% off, mostly too high, which misses, and is no better than guessing one value for all (rev-vdW-DF2 was 50% off, and misses). The worst was four times too high, in a perfect layer that left its fragments no free site, and 3 more layers gave no value. The 10 chances that a precursor reacts at a collision were 4.2 decades off, too high in 8, which misses, and is no better than guessing one value for all (rev-vdW-DF2 was 4.0 decades off, too high in 8, and misses). About half of those references are our estimates from the dose that saturates a face, whereas the calculation is for its best site. The 12 chances that H₂ or CH₄ reacts at a collision with a metal were 1.6 decades off, too high in 12, which passes (rev-vdW-DF2 was 1.0 decades off, too high in 10, and passes). The 43 full layers' densities were 27% off, which misses. On metals the outcome was right for 42 of 43 molecules that react on heating, and 18 of 27 that leave whole, which misses. Another 5 of its slowest cases hadn't ended. No rate was checked for a precursor of Mo, Ru or Hf, on a native oxide, or for any precursor on a layer.", "definitions": "Energies are electronic ones, in eV, with no zero-point term. A binding energy, a top and a reaction energy count from the surface and the molecule apart, and are negative where they lie lower. A reaction's top is its highest saddle, or what stands in for one, and its products may lie higher still. Its barrier is that top above the whole molecule's bound state, as it's given. No barrier was searched between that state and the gas or a path's start, so the desorption barrier is taken as the binding's size. A reaction's values are those of the site where its path was followed, and its product may lie lower at another. A table of the fastest reaction's rates takes each method's own fastest at each temperature. But on a layer each reaction's way in from the gas was followed too, and gives the top where it's the harder step. A layer's loss counts from the intact layer, with any co-reactant apart. It's that of one of the better-held molecules, so a weaker one may go sooner, and the last ones later. A method that has no value for it is given r²SCAN+rVV10's in the fates. Those and the uptakes are a freshly dosed layer's, before any co-reactant. A star marks what is bound to the surface, and ·H a molecule or ligand that has taken up a hydrogen.", "rates": {"about": "Rates are by transition-state theory, from each named method's energies on r²SCAN+rVV10's structures, with a value for each temperature. The spread is the range of the methods' logarithms. rev-vdW-DF2 and optB88-vdW are close kin, so their agreement shows little. Gases are ideal, with their translation, rigid rotation, symmetry number and spin. Calculated vibrations are r²SCAN+rVV10's harmonic ones, of the whole molecule and of the surface's light atoms that it engages. A small imaginary one counts as real, and any under 50 cm⁻¹ is raised to that. Vibrations from the clean face are r²SCAN+rVV10's harmonic ones for the same sort of state without the inhibitor, so they leave out any entropy that crowding takes. Estimated vibrations come from a rule of ours, which turns a gas's rigid motions into soft vibrations and is fitted to calculated ones, so their prefactors are only typical ones. On 919 calculated states, most of them outside that fit, it misses the free energy's thermal part by 12% on average (about 13-fold in a rate at 280 °C), and by far more with bulky ligands, so it's shifted to match a like calculated state where there is one. Every site is taken to cover 0.2 nm², to match the calculated one, to ignore its neighbours and to trap each molecule that strikes it while it's empty. Desorption follows from that by detailed balance. “At once” marks a constant over kT/h, about 10¹³ s⁻¹, where this theory fails and no spread is given. A reaction's rate is how fast an unreacted site is converted for good, if that were its only reaction. A product can fall back until its by-product leaves, or until a further step uses it up, which is assumed to take a second. Only the time that a site spends unreacted is counted, so a rate can exceed that step's. A reaction with no barrier, whose product lies below the bound molecule, is taken straight from the gas, with no wait as that molecule, so its rate is an upper limit. A layer's group that leaves as a molecule counts as lost only once it's in the gas. An H atom that splits off an arriving molecule on a metal is assumed not to return. The rate includes the wait for a molecule, so it can't exceed the collisions, and methods that all reach that limit may still differ on the barrier. Tunnelling, other conformers and a weakly bound molecule's free gliding are left out, so the spread isn't the whole error. These are single steps on an ideal face, and not rates of growth.", "celsius": [150, 250, 350], "pressures_Pa": {"precursor": 10, "inhibitor": 100, "co-reactant": 100}}, "surfaces": {"Ru(0001)": {"is": "bare Ru(0001)", "work_function_eV": {"r²SCAN+rVV10": 5.15}}, "HfO₂": {"is": "amorphous HfO₂ with 6.7 OH per nm²", "note": "This is one patch of 1.2 nm² of one glass, whose sites differ from each other and from other patches'.", "slab's_band_edges_from_the_vacuum_eV": {"r²SCAN+rVV10": {"highest_filled": -5.69, "lowest_empty": -1.4}, "HSE06-D3(BJ)": {"highest_filled": -6.39, "lowest_empty": -1.07}}}}, "precursor_on_the_clean_surfaces": {"Ru(0001)": {"cell": "1.01 nm², 64 atoms before the gas, 3×3 k-points and 510 eV", "whole_molecule": {"held_by": "4 bonds between its Hf and the face's Ru and 3 bonds between its Cl and the face's Ru", "shortest_distances_Å": {"its Hf to the face's Ru": 2.54, "its Cl to the face's Ru": 2.45}, "its_most_stretched_bond": "Hf–Cl, by 10%", "bader_charge_of_the_bound_molecule_e": -0.32, "binding_energy_eV": {"r²SCAN+rVV10": -2.91, "rev-vdW-DF2": -2.4, "optB88-vdW": -2.38, "spread": "0.53 eV (18%)"}, "vibrations": "calculated", "desorption": {"log10_prefactor_per_second_at_250_C": 17.1, "log10_rate_constant_per_second": {"r²SCAN+rVV10": [-16.3, -9.9, -5.6], "rev-vdW-DF2": [-10.2, -5.0, -1.4], "optB88-vdW": [-9.9, -4.7, -1.2], "spread": [6.4, 5.2, 4.4]}}}, "fastest_reaction_by_r²SCAN+rVV10_at_250_C": {"equation": "HfCl₄ → HfCl₃* + Cl*", "doubts": ["Some of these results are doubtful; see the notes after them."], "sort": "scission of its Hf–Cl bond", "lengths_at_its_top_Å": {"Hf–Cl, parting": 4.21}, "bader_charge_of_the_gas's_atoms_at_its_end_e": -0.28, "reaction_energy_eV": {"r²SCAN+rVV10": -2.92, "rev-vdW-DF2": -2.41, "optB88-vdW": -2.32, "spread": "0.60 eV (21%)"}, "vibrations": "calculated", "log10_prefactor_per_second_at_250_C": 12.7, "notes_on_the_results": {"doubts": ["By r²SCAN+rVV10 at 250 °C its product mostly falls back, so its rate rests on the assumed further step, and would be higher if that is quicker, as when its parts move apart on the metal or one of them desorbs.", "Its saddle is very loose, or another motion's."]}}}, "HfO₂": {"cell": "1.19 nm², 105 atoms before the gas, 1×1 k-points and 540 eV", "whole_molecule": {"held_by": "2 bonds between its Hf and the face's O, 1 bond between its Cl and the face's Hf and 2 hydrogen bonds between its Cl and the face's H", "shortest_distances_Å": {"its Hf to the face's O": 2.13, "its Cl to the face's Hf": 2.75, "its Cl to the face's H": 2.24}, "its_most_stretched_bond": "Hf–Cl, by 9%", "bader_charge_of_the_bound_molecule_e": -0.12, "binding_energy_eV": {"r²SCAN+rVV10": -2.85, "rev-vdW-DF2": -2.36, "optB88-vdW": -2.59, "HSE06-D3(BJ)": -3.03, "ωB97M-V": -3.01, "spread": "0.67 eV (24%)"}, "vibrations": "calculated", "desorption": {"log10_prefactor_per_second_at_250_C": 17.6, "log10_rate_constant_per_second": {"r²SCAN+rVV10": [-15.0, -8.7, -4.5], "rev-vdW-DF2": [-9.2, -4.1, -0.6], "optB88-vdW": [-11.9, -6.3, -2.5], "HSE06-D3(BJ)": [-17.2, -10.5, -6.0], "ωB97M-V": [-16.9, -10.3, -5.9], "spread": [8.0, 6.4]}}}, "fastest_reaction_by_r²SCAN+rVV10_at_250_C": {"equation": "O–H* + HfCl₄ → O–HfCl₃* + HCl", "sort": "exchange of its Cl with the face's O–H", "lengths_at_its_top_Å": {"O–H, parting": 1.39, "H–Cl, forming": 1.43, "Hf–O, forming": 1.88}, "reaction_energy_with_the_by_product_in_the_gas_eV": {"r²SCAN+rVV10": -1.53, "rev-vdW-DF2": -1.23, "optB88-vdW": -1.38, "HSE06-D3(BJ)": -1.68, "ωB97M-V": -1.65, "spread": "0.45 eV (29%)"}, "desorption_barrier_of_the_by_product_eV": {"r²SCAN+rVV10": 0.39, "rev-vdW-DF2": 0.37, "optB88-vdW": 0.41, "HSE06-D3(BJ)": 0.42, "ωB97M-V": 0.34, "spread": "0.08 eV (21%)"}, "vibrations": "calculated", "log10_prefactor_per_second_at_250_C": 12.5}, "other_reactions": [{"equation": "HfCl₄ → HfCl₃* + Cl*", "r²SCAN+rVV10": {"reaction_energy_eV": -2.65}, "notes_on_the_results": {"doubts": ["At 250 °C its product mostly falls back."]}}]}}, "inhibitor_on_the_clean_surfaces": {"Ru(0001)": {"cell": "1.01 nm², 64 atoms before the gas, 3×3 k-points and 540 eV", "whole_molecule": {"held_by": "1 bond between its O and the face's Ru", "shortest_distances_Å": {"its O to the face's Ru": 2.14}, "its_most_stretched_bond": "O–H, by 4%", "bader_charge_of_the_bound_molecule_e": -0.05, "binding_energy_eV": {"r²SCAN+rVV10": -1.27, "rev-vdW-DF2": -1.04, "optB88-vdW": -1.12, "spread": "0.23 eV (18%)"}, "vibrations": "calculated", "desorption": {"log10_prefactor_per_second_at_250_C": 17.3, "log10_rate_constant_per_second": {"r²SCAN+rVV10": [2.9, 5.7, 7.5], "rev-vdW-DF2": [5.6, 7.9, 9.4], "optB88-vdW": [4.7, 7.2, 8.8], "spread": [2.7, 2.2, 1.9]}}}, "fastest_reaction_by_r²SCAN+rVV10_at_250_C": {"equation": "nPrCOOH → C₄H₇O₂* + H*, by C–H scission", "doubts": ["Some of these results are doubtful; see the notes after them."], "sort": "scission of one of its C–H bonds", "lengths_at_its_top_Å": {"C–H, parting": 1.44}, "bader_charge_of_the_gas's_atoms_at_its_end_e": -0.74, "reaction_energy_eV": {"r²SCAN+rVV10": -1.86, "rev-vdW-DF2": -1.42, "optB88-vdW": -1.34, "spread": "0.52 eV (28%)"}, "vibrations": "calculated", "log10_prefactor_per_second_at_250_C": 12.0, "notes_on_the_results": {"doubts": ["Its reaction energy is that of a lower form of the product, to which no way was calculated."]}}, "other_reactions": [{"equation": "nPrCOOH → C₄H₇O₂* + H*, by O–H scission", "doubts": ["Some of these results are doubtful; see the notes after them."], "r²SCAN+rVV10": {"reaction_energy_eV": -2.39}, "notes_on_the_results": {"doubts": ["Its reaction energy is that of a lower form of the product, to which no way was calculated."]}}]}, "HfO₂": {"cell": "1.19 nm², 105 atoms before the gas, 1×1 k-points and 540 eV", "whole_molecule": {"held_by": "1 bond between its O and the face's Hf and 1 hydrogen bond between its H and the face's O", "shortest_distances_Å": {"its O to the face's Hf": 2.34, "its H to the face's O": 1.56}, "its_most_stretched_bond": "O–H, by 6%", "bader_charge_of_the_bound_molecule_e": -0.04, "binding_energy_eV": {"r²SCAN+rVV10": -1.59, "rev-vdW-DF2": -1.33, "optB88-vdW": -1.56, "HSE06-D3(BJ)": -1.6, "ωB97M-V": -1.61, "spread": "0.28 eV (18%)"}, "vibrations": "calculated", "desorption": {"log10_prefactor_per_second_at_250_C": 18.4, "log10_rate_constant_per_second": {"r²SCAN+rVV10": [0.3, 3.8, 6.1], "rev-vdW-DF2": [3.4, 6.3, 8.2], "optB88-vdW": [0.7, 4.1, 6.4], "HSE06-D3(BJ)": [0.3, 3.7, 6.1], "ωB97M-V": [0.0, 3.6, 6.0], "spread": [3.4, 2.7, 2.2]}}}, "fastest_reaction_by_r²SCAN+rVV10_at_250_C": {"equation": "OH* + nPrCOOH → C₄H₇O₂* + H₂O (one of its paths)", "sort": "condensation of its O–H with the face's O–H group", "lengths_at_its_top_Å": {"O–H, parting": 1.16, "H–O, forming": 1.25, "Hf–O, forming": 2.23}, "reaction_energy_with_the_by_product_in_the_gas_eV": {"r²SCAN+rVV10": -0.79, "rev-vdW-DF2": -0.65, "optB88-vdW": -0.81, "HSE06-D3(BJ)": -0.81, "ωB97M-V": -0.81, "spread": "0.16 eV (20%)"}, "desorption_barrier_of_the_by_product_eV": {"r²SCAN+rVV10": 0.65, "rev-vdW-DF2": 0.52, "optB88-vdW": 0.56, "HSE06-D3(BJ)": 0.63, "ωB97M-V": 0.56, "spread": "0.13 eV (20%)"}, "vibrations": "calculated and estimated", "log10_prefactor_per_second_at_250_C": 13.0}, "other_reactions": [{"equation": "nPrCOOH → C₄H₇O₂* + H*, by O–H scission", "r²SCAN+rVV10": {"reaction_energy_eV": -1.73}, "notes_on_the_results": {"doubts": ["No barrier was found.", "At 250 °C its product mostly falls back."]}}, {"equation": "OH* + nPrCOOH → C₄H₇O₂* + H₂O (one of its paths)", "r²SCAN+rVV10": {"reaction_energy_with_the_by_product_in_the_gas_eV": -0.45}, "notes_on_the_results": {"doubts": ["No barrier was found."]}}]}}, "inhibitor_layers": {"Ru(0001)": {"form": "a layer of C₄H₇O₂ from nPrCOOH, held by O–Ru bonds (nPrCOOH → C₄H₇O₂* + ½ H₂)", "molecules_in_the_cell": 10, "molecules_per_nm2": 6.3, "height_Å": 6.6, "bonds_to_the_face": {"O–Ru": {"for_each_molecule": 2.0, "mean_Å": 2.09}}, "share_of_the_face_hidden_from_above": 1.0, "widest_opening_from_above_Å": 0.0, "widest_opening_with_one_missing_Å": 1.8, "energy_of_adding_the_first_eV": {"r²SCAN+rVV10": -1.7, "rev-vdW-DF2": -1.46, "optB88-vdW": -1.58, "spread": "0.24 eV (14%)"}, "loss_by_heat": {"equation": "C₄H₇O₂* → C₄H₇O* + O*", "doubts": ["An acid's layer on a metal may also decompose by C–H scission, which wasn't searched, and so may go far sooner than this.", "Some of these results are doubtful; see the notes after them."], "reaction_energy_eV": {"r²SCAN+rVV10": 1.13, "rev-vdW-DF2": 0.97, "optB88-vdW": 1.03, "spread": "0.16 eV (14%)"}, "vibrations": "calculated and estimated", "log10_rate_of_crossing_its_top_per_molecule_per_second": {"r²SCAN+rVV10": [-4.8, -1.4, 1.0], "rev-vdW-DF2": [-2.0, 0.9, 2.9], "optB88-vdW": [-3.1, 0.0, 2.1], "spread": [2.8, 2.3, 1.9]}, "notes_on_the_results": {"doubts": ["By r²SCAN+rVV10 at 250 °C its product mostly falls back, so its rate of crossing is an upper limit on its decomposing by this path.", "In C₄H₇O₂* → C₄H₇O* + O* nothing was followed to the gas. Its products lie where the path ended, which may be far above their lowest places. So the molecule may decompose nearly as fast as it crosses that top."]}}, "loss_by_H₂O": {"equation": "C₄H₇O₂* + H₂O → nPrCOOH + OH*", "doubts": ["Some of these results are doubtful; see the notes after them."], "note": "In r²SCAN+rVV10 its top is crossed far faster than this, and the rate is set by the escape of what leaves.", "reaction_energy_with_the_by_product_adsorbed_eV": {"r²SCAN+rVV10": 0.16, "rev-vdW-DF2": 0.29, "optB88-vdW": 0.29, "spread": "0.13 eV (81%)"}, "reaction_energy_with_the_by_product_in_the_gas_eV": {"r²SCAN+rVV10": 1.67, "rev-vdW-DF2": 1.31, "optB88-vdW": 1.53, "spread": "0.36 eV (22%)"}, "vibrations": "calculated", "log10_rate_per_molecule_per_second": {"r²SCAN+rVV10": [-11.0, -7.2, -4.7], "rev-vdW-DF2": [-6.7, -3.8, -2.1], "optB88-vdW": [-9.3, -5.9, -3.6], "spread": [4.3, 3.4, 2.6]}, "notes_on_the_results": {"doubts": ["Its saddle is very loose, or another motion's.", "This is of H₂O's binding. The face has rearranged under the bound molecule, in that 1 of its Ru–O bonds parted. The binding includes that, and no barrier to it was searched for."]}}}, "HfO₂": {"form": "a layer of C₄H₇O₂ from nPrCOOH, held by O–Hf bonds, in place of some of the face's OH (nPrCOOH + OH* → C₄H₇O₂* + H₂O)", "molecules_in_the_cell": 6, "molecules_per_nm2": 5.0, "height_Å": 4.4, "bonds_to_the_face": {"O–Hf": {"for_each_molecule": 2.2, "mean_Å": 2.21}, "C–Hf": {"for_each_molecule": 0.2, "mean_Å": 2.71}}, "share_of_the_face_hidden_from_above": 0.97, "widest_opening_from_above_Å": 0.7, "widest_opening_with_one_missing_Å": 3.1, "face's_protons_left_in_the_cell": {"O–H": 2}, "energy_of_adding_the_first_eV": {"r²SCAN+rVV10": -0.86, "rev-vdW-DF2": -0.7, "optB88-vdW": -0.86, "HSE06-D3(BJ)": -0.89, "ωB97M-V": -0.9, "spread": "0.20 eV (23%)"}, "loss_by_heat": {"equation": "C₄H₇O₂* + H* → nPrCOOH", "doubts": ["The step C₄H₇O₂* + H* → nPrCOOH uses up a cell's 2 remaining acidic H, so by itself it can take at most 2 of its 6 molecules, and only thins the layer.", "The step C₄H₇O₂* + H* → C₃H₈ + CO₂* uses up a cell's 2 remaining acidic H, so by itself it can take at most 2 of its 6 molecules, and only thins the layer.", "Some of these results are doubtful; see the notes after them."], "note": "In r²SCAN+rVV10 its top is crossed far faster than this, and the rate is set by the escape of what leaves.", "reaction_energy_with_the_by_product_adsorbed_eV": {"r²SCAN+rVV10": 1.4, "rev-vdW-DF2": 1.29, "optB88-vdW": 1.3, "HSE06-D3(BJ)": 1.46, "ωB97M-V": 1.47, "spread": "0.18 eV (13%)"}, "reaction_energy_with_the_by_product_in_the_gas_eV": {"r²SCAN+rVV10": 2.61, "rev-vdW-DF2": 2.27, "optB88-vdW": 2.64, "HSE06-D3(BJ)": 2.59, "ωB97M-V": 2.78, "spread": "0.51 eV (20%)"}, "vibrations": "calculated", "log10_rate_per_molecule_per_second": {"r²SCAN+rVV10": [-11.0, -5.2, -1.3], "rev-vdW-DF2": [-7.0, -2.0, 1.4], "optB88-vdW": [-11.4, -5.6, -1.6], "HSE06-D3(BJ)": [-10.9, -5.1, -1.2], "ωB97M-V": [-13.1, -6.9, -2.7], "spread": [6.1, 4.9, 4.1]}, "notes_on_the_results": {"doubts": ["The layer is crowded, in that its weakest molecule gains 0.7 eV less than a lone one in r²SCAN+rVV10. Any one molecule's loss can relieve that, so a fast loss may only thin the layer."]}}}}, "precursor_on_a_full_layer": {"Ru(0001)": {"note": "These take the layer as given, though r²SCAN+rVV10 doesn't show it to stay at 350 °C.", "whole_molecule": {"held_by": "no bond or hydrogen bond, going by distances", "shortest_distances_Å": {"its Hf to an inhibitor's C": 3.88}, "height_of_its_Hf_above_the_undisturbed_layer's_highest_heavy_atom_Å": 3.5, "bader_charge_of_the_bound_molecule_e": 0.01, "binding_energy_eV": {"r²SCAN+rVV10": -0.34, "rev-vdW-DF2": -0.3, "optB88-vdW": -0.46, "spread": "0.16 eV (47%)"}, "vibrations": "estimated", "desorption": {"log10_rate_constant_per_second": {"r²SCAN+rVV10": ["at once", "at once", "at once"], "rev-vdW-DF2": ["at once", "at once", "at once"], "optB88-vdW": [12.4, "at once", "at once"]}}}}, "HfO₂": {"cell": "1.19 nm², with 171 atoms in the slab and its layer, 1×1 k-points and a cutoff of 540 eV", "whole_molecule": {"held_by": "no bond or hydrogen bond, going by distances", "shortest_distances_Å": {"its Cl to an inhibitor's H": 2.82}, "height_of_its_Hf_above_the_undisturbed_layer's_highest_heavy_atom_Å": 1.0, "bader_charge_of_the_bound_molecule_e": 0.01, "binding_energy_eV": {"r²SCAN+rVV10": -0.46, "rev-vdW-DF2": -0.41, "optB88-vdW": -0.63, "HSE06-D3(BJ)": -0.55, "ωB97M-V": -0.53, "spread": "0.22 eV (48%)"}, "vibrations": "estimated", "desorption": {"log10_rate_constant_per_second": {"r²SCAN+rVV10": [12.3, "at once", "at once"], "rev-vdW-DF2": [12.9, "at once", "at once"], "optB88-vdW": [10.3, 11.5, 12.3], "HSE06-D3(BJ)": [11.2, 12.3, 12.9], "ωB97M-V": [11.4, 12.4, 13.1], "spread": [2.6, null, null]}}}, "other_reactions": [{"equation": "[C₄H₇O₂]* + HfCl₄ → Cl* + [C₄H₇O₂]HfCl₃*, where the inhibitor's group is in square brackets", "doubts": ["Some of these results are doubtful; see the notes after them."], "notes_on_the_results": {"doubts": ["At 250 °C its product mostly falls back.", "Its saddle wasn't followed down to the reactants and the products.", "Other bonds changed too, or an inhibitor was pushed up, and the energies include that."]}}]}}, "precursor_on_a_layer_with_one_molecule_missing": {"Ru(0001)": {"note": "These take the layer as given, though r²SCAN+rVV10 doesn't show it to stay at 350 °C.", "whole_molecule": {"held_by": "no bond or hydrogen bond, going by distances", "shortest_distances_Å": {"its Hf to an inhibitor's C": 3.78}, "height_of_its_Hf_above_the_undisturbed_layer's_highest_heavy_atom_Å": 3.0, "bader_charge_of_the_bound_molecule_e": 0.0, "binding_energy_eV": {"r²SCAN+rVV10": -0.34, "rev-vdW-DF2": -0.3, "optB88-vdW": -0.46, "spread": "0.16 eV (47%)"}, "vibrations": "estimated", "desorption": {"log10_rate_constant_per_second": {"r²SCAN+rVV10": ["at once", "at once", "at once"], "rev-vdW-DF2": ["at once", "at once", "at once"], "optB88-vdW": [12.3, "at once", "at once"]}}}}}, "comparison": {"about": "These are calculated steps on ideal slabs, and no forecast of whether or where a film grows, even where the methods agree. A rule that we built on such steps called 22 of 50 published cases of selective deposition rightly (44%), where always saying “no selectivity” gets 25. What follows comes from the same states as the rates above. The precursor's uptake is how often an empty site gains it for at least a second. Where the bound molecule stays that long, every collision is assumed to count, less any that a calculated saddle before that state turns back. Otherwise it's the collisions times the chance of its likeliest reaction that leaves its central atom there. It has a range where a product can fall back or carry that atom off, or where the whole molecule, if it ignored its neighbours, would fill most sites but leaves within a second, as the further step that uses that state up takes a second or no time. Where r²SCAN+rVV10 has a by-product leave within that second, its calculated exit is the further step, and gives no range. By our own criterion the inhibitor stays where a lone molecule takes the layer's form within 100 s at 100 Pa, and then can't return to the gas within a second. A form that loses an H to a metal, or an acidic one to a bare metallic nitride's N or a metal's adsorbed O (whose hop to the metal is assumed), stays instead unless it's over 0.2 eV uphill in free energy, with that H adsorbed or gone as H₂ at 0.1 Pa, and always where we lack the H's energy. The layer is then taken to be complete, unless heat removes one of its molecules, or takes one over the top of a scission on a metal (other than a β hydrogen's), within a second, which may only thin it, and the precursor then has no rate. Nor has it where a form that wouldn't last crosses such a top, or loses one of two fragments other than H, sooner than it returns to the gas. Otherwise, where no form stays the surface is taken to be clean, though a few molecules may still break there, and where only another form does, whose layer wasn't calculated, the precursor has no rate. A layer is full by our own cut-off on what a further molecule gains, and a missing molecule's site is as it was before the inhibitor came. Further bonds, cross-links and reactions of a molecule's leftover ligands are left out, and only a few sorts of loss were searched. A form that has given off a by-product is assumed not to return, though on a hydroxylated oxide it might, by taking a neighbouring OH's proton.", "the_inhibitor's_fate": {"Ru(0001)": {"note": "These leave out a possible way of decomposing, which wasn't searched.", "r²SCAN+rVV10": ["stays", "stays", "thins or decomposes"], "rev-vdW-DF2": ["stays", "thins or decomposes", "thins or decomposes"], "optB88-vdW": ["stays", "thins or decomposes", "thins or decomposes"]}, "HfO₂": {"r²SCAN+rVV10": ["stays", "stays", "stays"], "rev-vdW-DF2": ["stays", "stays", "is thinned by heat"], "optB88-vdW": ["stays", "stays", "stays"], "HSE06-D3(BJ)": ["stays", "stays", "stays"], "ωB97M-V": ["stays", "stays", "stays"]}}, "log10_of_the_precursor's_uptake_on_Ru(0001)_over_that_on_HfO₂": {"without the inhibitor": {"r²SCAN+rVV10": [0.0, 0.0, 0.0], "rev-vdW-DF2": [0.0, 0.0, 0.0], "optB88-vdW": [0.0, 0.0, 0.0], "spread": [0.0, 0.0, 0.0]}}, "at_250_C": {"the inhibitor": "By r²SCAN+rVV10, on Ru(0001) the inhibitor stays, and on HfO₂ it stays. On Ru(0001) heat breaks up a better-held molecule of the layer in very roughly 10^1 s (C₄H₇O₂* → C₄H₇O* + O*, +1.1 eV), though its fragments lie so high, where its path ended, that they would nearly always rejoin. What that leaves can differ from the calculated gap. On Ru(0001) the layer may decompose far sooner than calculated, by a scission that wasn't searched. On HfO₂ no rate is given for the layer's loss by H₂O. By rev-vdW-DF2 and optB88-vdW, on Ru(0001) it thins or decomposes. The film's own surface is like HfO₂, so in this model further doses of the inhibitor would fare on the film as they do there.", "without the inhibitor": "By r²SCAN+rVV10, on Ru(0001) the precursor binds by 2.9 eV and stays, and is assumed to be taken up at every collision, which is an upper limit, as any barrier on its way in is left out. On HfO₂ the precursor binds by 2.8 eV and stays, and is assumed to be taken up at every collision, which is an upper limit, as any barrier on its way in is left out. Its calculated uptake is within tenfold on the two by all 3 methods. It's over 1 s⁻¹ on both by all 3 methods."}}}